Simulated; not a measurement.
{"formula": "MgCu4Au", "space_group": "F-43m", "property": "Bader charges", "method": {"name": "r²SCAN, with Bader's analysis of the density", "program": "our DFT code", "known_error": "In our tests on over 100 crystals, our DFT code's and VASP's mean charges of an element differed by 0.01 e in the median, and by about 0.3 e at most, in perchlorates, where our DFT code's match a calculation with all the electrons."}, "notes": ["A Bader charge is not an oxidation state: in a salt it's usually smaller, and in an alloy it also counts how the atoms share the space.", "Our own script averages the atoms' charges, and gives any maximum of the density on a bond between two like atoms of a non-metal or metalloid to those atoms.", "Electrons between the atoms, as in an electride, count as an atom's unless the density has a maximum there.", "The values leave out spin–orbit coupling."], "values": {"mean_charges_e": {"Mg": 1.63, "Cu": -0.2, "Au": -0.84}, "mean_basin_volumes_Å3": {"Mg": 5.7, "Cu": 13.3, "Au": 22.5}}, "structure": {"cell": {"a": 6.879}, "sites": [["Mg", "4a", 0, 0, 0], ["Cu", "16e", 0.625, 0.625, 0.625], ["Au", "4c", 0.25, 0.25, 0.25]], "relaxed_in": "r²SCAN", "starting_structure": "a calculated one from the Alexandria database"}, "ground_state": {"method": "r²SCAN", "program": "our DFT code", "energy_above_hull_meV_per_atom": 65, "magnetic_order": "none"}, "run_times": {"this_property": ["Our DFT code, r²SCAN single point with Bader charges (6 atoms, 10×10×10 k-mesh): 16 s on 4 vCPUs (AMD EPYC)."]}}